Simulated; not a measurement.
{"formula": "BaCuZnSn2", "space_group": "I-4m2", "property": "orbital make-up of the electronic states", "method": {"name": "r²SCAN, with Löwdin's projections of the states", "program": "our DFT code", "known_error": "In our tests on 61 crystals, our DFT code and VASP agreed within 0.05 eV on a centre and 1 point on a share nine times in ten, but another choice of orbitals often changes a share by 10 to 60% of itself, and typically moves a centre by 0.1 eV, or by 0.3 for an early metal's d and 0.7 for a metal's p."}, "notes": ["Our DFT code projects the states on free atoms' orbitals, made orthogonal by Löwdin's method, and our own script averages over energy, so counts and shares are approximate.", "A shell's centre is the mean energy of the middle 80% of its filled states, over all its element's atoms, and its marks are the means around their 10% and 90% points. Its count includes its share of the bonds, so a formally empty shell has one too.", "In our tests against measurement (in arXiv:1505.05245 and arXiv:2007.11150), r²SCAN put the d states of Zn and Cd 1.6 to 3.2 eV too high.", "Energies are from the Fermi level, and states are counted down to −12 eV, or −17 for Ba 5p, Zn 3d, Sn 5s and Sn 5p. A shell may have gaps between its marks, so its centre is a mean and needn't be a level. Weight in a distant band can pull a mark far out, and the centre too.", "Densities of states are of both spins, and are converged to about 5%, except beside narrow peaks and in dips. Those at the Fermi level are averaged over about 0.1 eV, so beside a steep edge they take in its tail.", "The rest of the states lies in shells that aren't named, such as most elements' outer s, or in no orbital, as between the atoms. Most metals' empty p shells aren't projected on, so their neighbours' counts and shares take in part of that weight.", "The empty d shell of Ba is projected on for the shares, and not for the counts.", "The d shell of Ba is wide enough to take in part of the neighbours' states, so its weight at the Fermi level can be too high.", "These states are calculated without spin–orbit coupling, which would split Ba 5p and Sn 5p."], "structure": {"cell": {"a": 4.672, "c": 11.349}, "sites": [["Ba", "2a", 0, 0, 0], ["Cu", "2c", 0, 0.5, 0.25], ["Zn", "2d", 0, 0.5, 0.75], ["Sn", "4e", 0, 0, 0.3695]], "relaxed_in": "r²SCAN", "starting_structure": "a calculated one from the Alexandria database"}, "values": {"filled_shells": {"Ba 5p": {"electrons_per_atom": 6.0, "centre_eV": -13.63, "lower_mark_eV": -13.8, "upper_mark_eV": -13.0}, "Cu 3d": {"electrons_per_atom": 9.8, "centre_eV": -2.87, "lower_mark_eV": -3.3, "upper_mark_eV": -2.1}, "Zn 3d": {"electrons_per_atom": 10.0, "centre_eV": -7.63, "lower_mark_eV": -8.0, "upper_mark_eV": -7.3}, "Sn 5s": {"electrons_per_atom": 1.6, "centre_eV": -7.44, "lower_mark_eV": -9.1, "upper_mark_eV": -2.8}, "Sn 5p": {"electrons_per_atom": 3.6, "centre_eV": -2.45, "lower_mark_eV": -5.9, "upper_mark_eV": -0.6}}, "states_at_the_fermi_level_per_eV_per_atom": 0.33, "mean_states_per_eV_per_atom_in_ranges_from_the_fermi_level": {"−1.5 to 0 eV": 0.48, "−0.3 to 0 eV": 0.38, "0 to 0.3 eV": 0.29, "0 to 1.5 eV": 0.3}, "shares_at_the_fermi_level_percent": {"Sn 5p": 53, "Ba 5d": 24, "Cu 3d": 7, "Sn 5s": 3, "Zn 3d": 1, "the rest": 13}, "states_at_the_fermi_level_per_eV_per_atom_of_its_element": {"Ba 5d": 0.39, "Cu 3d": 0.12, "Zn 3d": 0.011, "Sn 5s": 0.027, "Sn 5p": 0.44}}, "ground_state": {"method": "r²SCAN", "program": "our DFT code", "energy_above_hull_meV_per_atom": 60, "magnetic_order": "none"}, "notes_on_the_results": {"notes": ["Within 1.5 eV of the Fermi level the density of states, per eV and atom and averaged over about 0.1 eV, is highest (0.73) at −1.10 eV. Within 1.5 eV of the Fermi level it is lowest (0.17) at +0.50 eV."]}, "run_times": {"this_property": ["Our DFT code, r²SCAN single point with density of states, 2 runs (5 atoms, 8×8×8 k-mesh, 15×15×15 k-mesh for the density of states): 64 s each on 4 vCPUs (AMD EPYC).", "Of these, the runs added for the analysis of the shells (methods run: r²SCAN) used 4.3 vCPU-minutes.", "Of these, the runs added for the analysis of the Fermi level (methods run: r²SCAN) used 4.3 vCPU-minutes.", "A calculation may also rest on runs that weren't added for it."]}}